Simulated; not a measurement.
{"formula": "Ag3SbS4", "space_group": "I-42m", "property": "orbital make-up of the electronic states", "method": {"name": "r²SCAN, with Löwdin's projections of the states", "program": "our DFT code", "known_error": "In our tests on 61 crystals, our DFT code and VASP agreed within 0.05 eV on a centre and 1 point on a share nine times in ten, but another choice of orbitals often changes a share by 10 to 60% of itself, and typically moves a centre by 0.1 eV, or by 0.3 for an early metal's d and 0.7 for a metal's p."}, "notes": ["Our DFT code projects the states on free atoms' orbitals, made orthogonal by Löwdin's method, and our own script averages over energy, so counts and shares are approximate.", "A shell's centre is the mean energy of the middle 80% of its filled states, over all its element's atoms, and its marks are the means around their 10% and 90% points. Its count includes its share of the bonds, so a formally empty shell has one too.", "Energies are from the valence-band top, and states are counted down to −12 eV, or −17 for Sb 5s, Sb 5p and S 3p. A shell may have gaps between its marks, so its centre is a mean and needn't be a level. Weight in a distant band can pull a mark far out, and the centre too.", "The shares of the highest filled and the lowest empty state are means over any states that are degenerate with them. Those within 0.3 eV can differ, since a flatter band nearby can outweigh that state.", "These states are calculated without spin–orbit coupling, which would split Sb 5p.", "The remaining notes are on the crystal's structure and ground state.", "r²SCAN puts Cu's and Ag's filled d levels too high, so such a compound's gap is typically 0.6 to 1.1 eV too narrow, and can close."], "caution": "Some of these results are doubtful; see the notes after them.", "values": {"filled_shells": {"Ag 4d": {"electrons_per_atom": 9.8, "centre_eV": -3.13, "lower_mark_eV": -4.4, "upper_mark_eV": -1.3}, "Sb 5s": {"electrons_per_atom": 1.4, "centre_eV": -11.06, "lower_mark_eV": -14.6, "upper_mark_eV": -7.0}, "Sb 5p": {"electrons_per_atom": 2.4, "centre_eV": null, "lower_mark_eV": null, "upper_mark_eV": -2.1}, "S 3p": {"electrons_per_atom": 4.8, "centre_eV": -3.13, "lower_mark_eV": -5.6, "upper_mark_eV": -0.6}}, "shares_within_0.3_eV_of_the_valence_band_top_percent": {"S 3p": 64, "Ag 4d": 32, "Sb 5p": 1, "the rest": 3}, "shares_within_0.3_eV_of_the_conduction_band_bottom_percent": {"S 3p": 38, "Sb 5s": 15, "Ag 4d": 6, "the rest": 41}, "shares_of_the_highest_filled_state_percent": {"S 3p": 65, "Ag 4d": 32, "Sb 5p": 1, "the rest": 2}, "shares_of_the_lowest_empty_state_percent": {"S 3p": 27, "Sb 5s": 16, "Ag 4d": 3, "the rest": 53}}, "structure": {"cell": {"a": 5.814, "c": 11.476}, "sites": [["Ag", "2a", 0, 0, 0], ["Ag", "4d", 0, 0.5, 0.25], ["Sb", "2b", 0, 0, 0.5], ["S", "8i", 0.2356, 0.2356, 0.3796]], "relaxed_in": "r²SCAN", "starting_structure": "a calculated one from the Open Quantum Materials Database"}, "ground_state": {"method": "r²SCAN", "program": "our DFT code", "energy_above_hull_meV_per_atom": 14, "magnetic_order": "none"}, "notes_on_the_results": {"notes": ["Part of Sb 5p lies far down, among the s bands, which pull its lower mark down to −13.2 eV, and can pull its centre too, which comes out at −6.38 eV, so neither is given as a value.", "The rest of the states lies in shells that aren't named, such as most elements' outer s, or in no orbital, as between the atoms. At the conduction-band bottom it is so large that the named shells are a poor description. Most metals' empty p shells aren't projected on, so their neighbours' counts and shares take in part of that weight."]}, "run_times": {"this_property": ["Our DFT code, r²SCAN single point with density of states (8 atoms, 6×6×6 k-mesh, 11×11×11 k-mesh for the density of states): 17 s on 16 vCPUs (AMD EPYC)."]}}